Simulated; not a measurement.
{"property": "migration barrier of a dopant or an impurity", "host": "GaN", "host_structure": "wurtzite", "guest": "Pt", "defect": "interstitial Pt", "charge": 0, "unpaired_electrons": 0, "choice_of_charge": "A rough first look in r²SCAN tried the charges +2, +1 and 0. This one was taken as the lowest of those over part of the gap. It needn't be the stable one at a given Fermi level.", "definition": "The highest point of the lowest path that was found on which the guest can travel without end in at least one direction, counted from the defect's lowest form (a form is a relaxed local minimum), at a fixed charge and spin. As for diffusion in equilibrium, the path needn't pass through that form, though a guest that starts there has to get out of it first. The guest may take a host atom's site while that atom stays beside it (within 3.3 Å for the lowest form, unless the path has a lower one, and about 4.7 Å on the way, or 0.3 Å more in the larger cell). It leaves out the energy to form the defect, and any trapping at others.", "method": "Plane-wave PAW DFT in our DFT code, on the host's r²SCAN lattice, with the supercell fixed and all atoms free. Forms were relaxed from many starts and joined by climbing-image elastic bands, in r²SCAN at 420 eV, in 96 sites with one mean-value k-point. The search then went on from its low forms and hops in 300 sites with one mean-value k-point. In all it took 106 relaxations and 68 bands in r²SCAN. r²SCAN's barrier is from single points on the deciding structures, at 520 eV with 2×2×2 k-points. HSE06's adds to each of those the change from r²SCAN to HSE06 in the 96-site cell, where both relaxed the forms and the bands. HSE06 had no search of its own. The barrier has no spin polarisation. Single points at 420 eV, with the searches' k-points, then tested the lowest form and the highest saddle against r²SCAN's triplet and, if that lay under 2.5 eV above, against a start with opposite spins. Warnings about magnetism can come from those. There is no zero-point, thermal, spin–orbit or added dispersion term.", "known_errors": "Against measured barriers of interstitials, r²SCAN missed 13 in covalent semiconductors, mostly silicon, by 0.11 eV on average (at worst 0.75 too low); 5 of H, Li and He in TiO₂, SnO₂ and In₂O₃ by 0.42 eV on average (at worst 1.15 too low); and 10 loosely measured ones, most in nitrides, by 0.43 eV on average (at worst 1.15 too low). HSE06 did about as well. None was of a halogen or in HfO₂, ZrO₂ or Al₂O₃, and a measured barrier can include trapping or be along a harder direction. The search can miss a lower form or path. A second one, with other random starts and twice the effort, moved 3 of 97 barriers by over 0.1 eV. VASP, on the same structures, came within 0.02 eV of 18 r²SCAN barriers of closed-shell defects in hosts with a gap, on average, and 0.11 at worst.", "migration_barrier_eV": {"r2SCAN": 1.17, "HSE06": 1.16}, "r2SCAN_barrier_is_for_travel": "within the (0 0 1) plane", "directions": {"about": "These are r²SCAN's as relaxed, and those by extent count from form A. Directions and planes are in the conventional cell, and stand for their equivalents, which together may span more dimensions than one path does. All but the lowest had a lighter search, and so are upper bounds.", "r2SCAN_barriers_by_extent_of_travel_eV": {"within the (0 0 1) plane": 1.16, "in all three dimensions": 1.89}}, "path": {"about": "Structures and energies here are r²SCAN's as relaxed, before the final single points, and energies count from form A. A letter stands for all of a form's copies by symmetry, and a hop may be taken either way. Up to five of the lowest forms are listed, with those on the path. Other atoms than those named may lie well off their sites.", "forms": {"A": {"r2SCAN_energy_eV": 0.0, "is": "Pt between the sites. Nearest to the guest are 2 N at 2.04 to 2.05 Å, 1 Ga at 2.19 Å, 2 Ga at 2.46 Å and 1 N at 2.51 Å."}, "B": {"r2SCAN_energy_eV": 0.23, "is": "Pt between the sites. Nearest to the guest are 2 N at 2.01 to 2.04 Å, 1 Ga at 2.19 Å and 1 Ga at 2.42 Å."}, "C": {"r2SCAN_energy_eV": 0.48, "is": "Pt between the sites. Nearest to the guest are 2 N at 2.00 to 2.06 Å and 4 Ga at 2.23 to 2.50 Å."}, "D": {"r2SCAN_energy_eV": 1.28, "is": "Pt 0.5 Å from a site of N, with a displaced N atom 2.2 Å from it. Nearest to the guest are 1 N at 2.16 Å and 4 Ga at 2.32 to 2.36 Å."}, "E": {"r2SCAN_energy_eV": 1.37, "is": "Pt 0.4 Å from a site of N, with a displaced N atom 2.1 Å from it. Nearest to the guest are 1 N at 2.13 Å and 4 Ga at 2.31 to 2.34 Å."}}, "hops": [{"hop": 1, "between": ["A", "C"], "largest_moves": "Pt by 1.6 Å", "r2SCAN_energies_along_it_eV": [0.0, 0.11, 0.58, 1.16, 0.7, 0.48], "is_the_highest": true}, {"hop": 2, "between": ["B", "C"], "largest_moves": "Ga by 0.9 Å and N by 0.8 Å", "r2SCAN_energies_along_it_eV": [0.23, 0.35, 0.67, 0.57, 0.48]}, {"hop": 3, "between": ["B", "B"], "largest_moves": "Pt by 1.6 Å and Ga by 1.0 Å", "r2SCAN_energies_along_it_eV": [0.23, 0.45, 0.94, 0.55, 0.33, 0.23]}], "a_sequence_of_hops_that_repeats": [1, 2, 3, 2, 1], "at_the_highest_saddle": "Nearest to the guest are 1 N at 2.04 Å, 2 Ga at 2.23 to 2.27 Å, 2 N at 2.25 to 2.28 Å and 1 Ga at 2.51 Å."}, "r2SCAN_as_relaxed_by_sites_in_the_supercell_eV": {"96": 1.1, "300": 1.16, "96, for the larger cell's form and saddle": 1.1}, "structures": {"about": "The cells are the host's r²SCAN ones. The atoms are those within 4.5 Å of the guest, in Å from it, as r²SCAN relaxed them. The saddle needn't lie beside the lowest form.", "space_group": "P6_3mc (186)", "conventional_cell_ang": [[3.183, 0.0, 0.0], [-1.591, 2.757, 0.0], [0.0, 0.0, 5.183]], "supercell_ang": [[0.0, 0.0, 15.55], [15.915, 0.0, 0.0], [-7.957, 13.783, 0.0]], "lowest_form": ["Pt 0.00 0.00 0.00", "N 1.13 -1.70 -0.09", "N -0.91 1.83 -0.09", "Ga 1.65 0.95 1.08", "Ga -2.24 0.66 0.75", "Ga -0.55 -2.27 0.75", "N -2.18 -1.26 0.03", "Ga -0.52 1.60 -1.98", "Ga 1.13 -1.25 -1.98", "N 1.14 0.66 -2.58", "Ga -2.09 -1.21 -1.92", "N 1.24 0.71 2.88", "N -2.10 0.63 -2.58", "N -0.50 -2.13 -2.58", "N 2.97 1.71 0.06", "N -2.08 0.65 2.69", "N -0.47 -2.13 2.69", "Ga -0.51 3.47 0.71", "Ga 2.75 -2.17 0.71", "Ga 2.72 1.57 -1.90", "Ga -0.48 1.58 3.30", "Ga 1.13 -1.21 3.30", "Ga -2.07 -1.20 3.30", "N -3.78 1.57 0.06", "N -0.52 -4.06 0.06", "N -0.47 3.45 -2.57", "N 2.75 -2.13 -2.57", "N -0.46 3.41 2.66", "N 2.73 -2.10 2.66", "Ga -3.73 -2.15 0.70", "Ga -3.66 1.56 -1.89", "Ga -0.48 -3.95 -1.89", "N 1.14 4.33 0.07", "N 4.32 -1.18 0.07"], "highest_saddle": ["Pt 0.00 0.00 0.00", "N -1.29 1.48 0.58", "Ga 1.42 0.02 1.72", "N 1.07 -1.83 0.76", "Ga -1.13 1.43 -1.36", "N 1.19 -0.05 -1.94", "Ga 1.05 -1.86 -1.31", "Ga -2.33 0.14 1.41", "N -2.26 -1.73 0.77", "Ga 2.57 1.01 -1.17", "Ga -2.19 -1.67 -1.19", "Ga -0.62 -2.60 1.40", "N 2.73 1.07 0.82", "N -2.40 0.14 -1.93", "N -0.63 -2.66 -1.86", "Ga -0.69 3.02 1.41", "N 1.05 0.13 3.53", "N -0.68 3.11 -1.94", "Ga 0.97 0.12 -3.80", "N 0.97 3.81 0.77", "N -2.21 0.14 3.35", "Ga 2.65 -2.68 1.42", "Ga 0.97 3.82 -1.19", "Ga 2.58 2.90 1.42", "Ga -0.62 1.06 3.98", "N -3.96 1.05 0.77", "N 2.66 -2.71 -1.86", "N 2.54 2.87 -1.81", "Ga -3.93 1.06 -1.17", "N -0.61 -2.61 3.36", "Ga -2.26 0.13 -3.86", "N -0.61 2.91 3.36"]}, "warnings_in_any_run_including_those_set_aside": {"cutoff_below_recommended": "The cutoff of 420 eV is below the recommended 500 eV.", "changed_orbitals": "An atom's p, d or f electrons moved to other orbitals or atoms between two SCF runs.", "neb_electronic_states": "The barrier may be based on energies from two different electronic states.", "neb_end_point": "The last end point is at least 0.225 eV higher than another geometry on the same side of the energy maximum, so the barrier from this end point is underestimated.", "lost_moment": "An atom or the cell lost its initial magnetic moment."}, "run_times": ["a first look at one charge, with several r²SCAN relaxations side by side, in our DFT code (97 atoms): 429 s on 16 vCPUs (AMD EPYC).", "a stretch of the search, which is many r²SCAN relaxations and elastic bands, in our DFT code, 4 runs (97 to 301 atoms): 400 to 6,270 s each on 16 vCPUs (AMD EPYC).", "r²SCAN single point, in our DFT code, 2 runs (97 atoms): 26 to 28 s each on 16 vCPUs (AMD EPYC).", "r²SCAN single point, at the higher cutoff and on the finer mesh, in our DFT code, 4 runs (301 atoms): 481 to 537 s each on 16 vCPUs (AMD EPYC).", "relaxations in r²SCAN and then in HSE06, in our DFT code (97 atoms): 105 s on 16 vCPUs (AMD EPYC).", "elastic bands in r²SCAN and then in HSE06, with their ends' relaxations, in our DFT code, 3 runs (97 atoms): 368 to 631 s each on 16 vCPUs (AMD EPYC).", "HSE06 single point, in our DFT code (97 atoms): 82 s on 16 vCPUs (AMD EPYC).", "r²SCAN single points that test a closed shell against spin-polarised states, in our DFT code (301 atoms): 897 s on 16 vCPUs (AMD EPYC).", "r²SCAN and HSE06 single points that test a closed shell against spin-polarised states, in our DFT code, 2 runs (97 atoms): 235 to 239 s each on 16 vCPUs (AMD EPYC)."]}